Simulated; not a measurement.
{"formula": "Ta2CrPt9", "space_group": "P4/mmm", "property": "Bader charges", "method": {"name": "r²SCAN, with Bader's analysis of the density", "program": "our DFT code", "known_error": "In our tests on over 100 crystals, our DFT code's and VASP's mean charges of an element differed by 0.01 e in the median, and by about 0.3 e at most, in perchlorates, where our DFT code's match a calculation with all the electrons."}, "notes": ["Sites are numbered by element in the order of the structure's list, and are given only where an element's atoms differ by 0.05 e or more.", "A Bader charge is not an oxidation state: in a salt it's usually smaller, and in an alloy it also counts how the atoms share the space.", "Our own script averages the atoms' charges, and gives any maximum of the density on a bond between two like atoms of a non-metal or metalloid to those atoms.", "Electrons between the atoms, as in an electride, count as an atom's unless the density has a maximum there.", "The values leave out spin–orbit coupling.", "The remaining notes are on the crystal's structure and ground state.", "r²SCAN puts the magnetic metals Cr, Fe and Co too low in energy beside many of their compounds, so one that has been made can seem unstable, most of all where that element is among its competing phases.", "r²SCAN can give a metal moments that are too large, or that the real one lacks, and can choose the wrong order."], "caution": "The crystal's structure or ground state is in some doubt; see the notes after the results.", "values": {"mean_charges_e": {"Ta": 1.86, "Cr": 1.08, "Pt": -0.53}, "charges_of_unlike_sites_e": {"Pt1": -0.48, "Pt2": -0.56, "Pt3": -0.57, "Pt4": -0.52}, "mean_basin_volumes_Å3": {"Ta": 11.6, "Cr": 10.3, "Pt": 16.9}}, "structure": {"cell": {"a": 3.959, "c": 11.841}, "sites": [["Ta", "2g", 0, 0, 0.3254], ["Cr", "1a", 0, 0, 0], ["Pt", "1c", 0.5, 0.5, 0], ["Pt", "2e", 0, 0.5, 0.5], ["Pt", "2h", 0.5, 0.5, 0.3358], ["Pt", "4i", 0, 0.5, 0.1708]], "relaxed_in": "r²SCAN", "starting_structure": "a calculated one from the Alexandria database"}, "ground_state": {"method": "r²SCAN", "program": "our DFT code", "energy_above_hull_meV_per_atom": 19, "magnetic_order": "ferromagnetic", "kind_of_order_is_decided_in_this_method": false}, "notes_on_the_results": {"notes": ["The remaining notes are on the crystal's structure and ground state.", "The magnetic order is undecided, since the lowest states are too close to rank with confidence."]}, "run_times": {"this_property": ["Our DFT code, r²SCAN single point with Bader charges (12 atoms, 648 k-points, spin-polarised): 30 s on 16 vCPUs (AMD EPYC)."]}}